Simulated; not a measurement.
{"formula": "CuPuBr5", "space_group": "C2/c", "property": "magnetic ground state among collinear orders", "method": {"name": "r²SCAN+U+rVV10 (U = 3 eV on Cu)", "program": "dft", "known_error": "It can choose the wrong order, or give one to a crystal that really has none, and on three antiferromagnets of divalent Cu in our tests, r²SCAN with a U made the strongest coupling 1.3 to 1.9 times the measured one."}, "notes": ["The moments are spins alone, and a site's is that within a sphere whose radius is about 0.4 of its atom's shortest bond.", "A label such as Br1 counts that element's sites, in the structure's order.", "The values with spin–orbit coupling rest on a further run, with no atom moved and the spins started along c. All the others leave it out. A small change in an actinide's spin doesn't show that the coupling matters little.", "A partly filled 5f shell has several states in r²SCAN, and a calculation can end in one that is up to 0.1 eV per atom above the lowest, with another gap and another ranking of the magnetic orders.", "The moments on plutonium are the spins alone, without the orbital moment, which opposes the spin and is usually as large or larger. The real moments on plutonium, and their order, may be quite different, or they may vanish. With five 5f electrons plutonium's real moment is about 1 μB at most, and with six it is zero, so a larger spin here doesn't mean a larger real moment.", "r²SCAN puts the filled 5f levels of plutonium too high and the empty ones too low, so the real gap may be much wider than r²SCAN's, as it was by 1.5 to 2 eV in our tests of three dioxides."], "caution": "Some of these results are doubtful; see the notes after them.", "structure": {"cell": {"a": 10.699, "b": 9.32, "c": 10.413, "beta": 117.55}, "sites": [["Cu", "4e", 0, 0.1434, 0.25], ["Pu", "4c", 0.25, 0.25, 0], ["Br", "4e", 0, 0.6745, 0.25], ["Br", "8f", 0.1147, 0.3154, 0.1599], ["Br", "8f", 0.1649, 0.0314, 0.4715]], "relaxed_in": "r²SCAN+U+rVV10 (U = 3 eV on Cu)", "starting_structure": "a calculated one from the Alexandria database"}, "values": {"magnetic_order": "ferromagnetic", "kind_of_order_is_decided_in_this_method": true, "net_moment_μB_per_formula_unit": 4.0, "magnetisation_T": 0.2, "site_moments_μB": {"Cu": -0.09, "Pu": 4.16, "Br1": -0.04, "Br2": -0.07, "Br3": -0.05}, "with_spin_orbit": {"sizes_of_spin_moments_μB": {"Pu": 3.95}, "net_spin_moment_μB_per_formula_unit": 3.88}, "without_it_on_the_same_k_points": {"sizes_of_spin_moments_μB": {"Pu": 4.16}, "net_spin_moment_μB_per_formula_unit": 4.0}, "list_of_orders": [{"order": "parallel spins", "energy_meV_per_magnetic_atom": 0}, {"order": "spins opposed in none of the Pu–Pu pairs at 5.47 Å, half at 6.99 Å and half at 7.09 Å", "energy_meV_per_magnetic_atom": 3.1}, {"order": "spins opposed in none of the Pu–Pu pairs at 5.47 Å, all at 6.99 Å and all at 7.09 Å", "energy_meV_per_magnetic_atom": 3.4}, {"order": "spins opposed in half of the Pu–Pu pairs at 5.47 Å, half at 6.99 Å and none at 7.09 Å", "energy_meV_per_magnetic_atom": 6.1}, {"order": "spins opposed in all of the Pu–Pu pairs at 5.47 Å, all at 6.99 Å and none at 7.09 Å", "energy_meV_per_magnetic_atom": 12.2}]}, "ground_state": {"method": "r²SCAN+U+rVV10", "program": "dft", "energy_above_hull_meV_per_atom": 73}, "notes_on_the_results": {"notes": ["By their coarse meshes of k-points, the list's energies can be several meV off.", "The pairs that Br bridges at over 140° are Pu–Br–Pu at 5.47 Å (151°).", "This is the lowest state found from 13 collinear starts. The list's distances and energies, per Pu, are from rougher runs with fewer k-points, on the structure relaxed from parallel spins. With the full k-points, and relaxed only where that promised a gain, the best other state lies 3.2 meV per Pu higher. The list leaves out further states, from +8.2 up."]}}